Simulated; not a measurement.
{"material": "amorphous SiO₂/largely crystalline HfO₂ with an oxide layer of Lu", "family": "dipole layers between amorphous silica and largely crystalline hafnia", "design": {"dopant": "Lu", "codopant": null, "share": 50}, "added_cations_1e14_per_cm2": {"Lu": 7.26}, "method": "Learned potentials made this structure. NEP89 quenched the two films, and PET-MAD relaxed them, and then, with every mass set to 25 u, melted the middle of the stack at 5000 K, held it at 3200 K for 4.5 ps, cooled it to 1400 K in 9 ps and then to 100 K, and relaxed it. r²SCAN at 500 eV (PAW, Γ point, dipole correction) then relaxed it for up to 12 steps, towards 0.12 eV/Å. Atoms tagged 0 stayed where the potentials put them, and those tagged 2 moved as one body. The undoped stacks' and crystalline oxides' values were calculated beforehand in the DFT code, with the same PAW files. A threshold shift is the vacuum step of a blank, which is the same stack with a layer of HfO₂, less this stack's.", "check_against_measurements": "This method missed its check: for six elements, differences between mean shifts were 0.32 V off, where 0.25 was allowed and predicting no change gives 0.44. That supports a large change's direction, and not its size. The other quantities are unchecked. No measured shift was compared for Lu.", "limits": "There is no silicon channel, gate metal or fixed charge, and the layer was put at the interface by hand. The potentials have no explicit long-range electrostatics. PET-MAD's energies favour large dipoles more than r²SCAN's do, so it probably exaggerates differences between layers. The slab's free faces can set its gap. The melt's height is fixed by an assumed volume for each oxide, which the added thickness mostly repeats.", "note": "This is one small glass. Its step scatters from glass to glass by 0.6 to 1.2 V, depending on the layer, so only the mean of many is a prediction. A state's shares are as the DFT code divides it among the atoms, and another division would give other shares.", "zero_of_the_shifts": "The blank only adds HfO₂ to HfO₂, which should shift nothing, yet its vacuum step lies 0.26 ± 0.05 V from that of the stack with no layer, for an unknown cause. So the zero of these shifts is unsure by about that much, and those from the blank were mostly more negative than the measured ones. This layer's mean shift is negative from the blank and positive from the stack with no layer, so the calculation doesn't show which way it moves a threshold.", "threshold_shift_of_all_cells_V": {"mean": -0.252, "standard_error": 0.076, "cells": 128, "mean_from_the_stack_with_no_layer": 0.013}, "r2SCAN": {"vacuum_step_hafnia_less_silica_eV": -2.687, "slab_gap_eV": 3.069, "highest_filled_state_shares": {"Si": 0.02, "O": 0.85, "Hf": 0.0, "Lu": 0.12}, "lowest_empty_state_shares": {"Si": 0.0, "O": 0.4, "Hf": 0.6, "Lu": 0.0}, "threshold_shift_V": 0.77, "largest_force_left_eV_per_angstrom": 0.294, "dopants": {"Lu": {"effective_coordination_number": 5.29, "oxygen_bond_angstrom": 2.204, "share_of_its_oxygens_on_Si": 0.47, "share_of_its_oxygens_on_Hf": 0.57}}, "Si_O_Si_bridges": 42, "oxygens_on_one_Si": 12, "O_O_bonds": 0}, "structure_from_the_learned_potentials": {"cell_angstrom": [10.5, 10.5, 29.0], "elements": "Si Si O O Si O Si O O O O O Si O O O Si O O O O Si O O Si O O O O O Si O O O O O O Si O O Si O O O Si O O O O O O Si O Si O O O Si O Si Si O Si Si Si Si Si O Si O Si O O O O Hf O Hf O O Hf O O Hf Hf Hf O Hf Hf O Hf O O O O O O O O Hf Hf O O O Hf Hf O Hf O O O O O Hf O O Hf Hf O O O Hf O O O O O Hf O O O Hf Hf O O O O Hf Hf Hf O O O O Lu O O Lu Lu Lu O Lu O O O O O O Lu O Lu O Lu O", "tags": "11101100101010010100111100111001100011101110011100100000011110100000011022212222111112112111122221212221221222112112221111211121112221221121212111111111111111111111", "positions_angstrom": [[8.929, 6.837, 11.458], [10.212, 4.05, 11.538], [9.476, 7.486, 10.034], [8.092, 8.083, 7.72], [0.201, 2.716, 9.02], [3.876, 0.549, 13.203], [3.524, 4.917, 7.745], [3.116, 3.634, 6.801], [2.59, 0.874, 10.498], [4.098, 6.416, 5.253], [0.704, 3.439, 12.651], [0.769, 2.7, 5.824], [3.953, 1.468, 14.634], [2.774, 8.664, 6.223], [2.64, 6.227, 7.386], [7.758, 1.486, 9.55], [5.498, 5.743, 5.885], [0.347, 3.985, 10.029], [1.29, 6.825, 5.297], [4.812, 10.078, 5.817], [4.75, 9.979, 10.844], [4.019, 5.312, 10.54], [8.893, 3.061, 11.521], [10.119, 8.01, 14.859], [6.309, 0.128, 6.011], [5.06, 5.32, 7.392], [3.904, 8.416, 12.738], [3.064, 6.299, 11.403], [3.224, 4.672, 9.285], [6.863, 2.955, 7.455], [2.055, 2.389, 6.78], [5.246, 2.068, 9.37], [2.735, 2.464, 14.355], [10.346, 6.828, 7.638], [1.585, 2.335, 8.338], [8.13, 5.674, 8.733], [8.646, 0.485, 11.868], [5.601, 2.928, 10.742], [4.399, 3.918, 11.331], [6.619, 6.899, 5.829], [8.812, 1.603, 10.742], [10.243, 1.479, 9.964], [7.471, 6.207, 11.2], [3.594, 10.123, 8.252], [2.75, 7.057, 5.992], [6.734, 3.921, 10.108], [5.346, 6.056, 9.933], [6.116, 9.746, 13.281], [6.418, 1.572, 5.252], [9.166, 7.465, 5.398], [8.827, 7.952, 12.523], [3.431, 10.082, 6.646], [10.021, 4.987, 5.887], [7.791, 7.989, 6.112], [2.642, 0.963, 6.282], [6.151, 4.342, 5.278], [6.517, 0.387, 7.596], [2.719, 7.846, 11.801], [9.884, 5.58, 11.908], [3.365, 10.112, 9.922], [1.168, 7.714, 14.487], [9.66, 3.036, 7.807], [6.907, 5.488, 9.886], [9.029, 7.041, 8.559], [10.364, 6.546, 6.028], [6.956, 3.012, 5.821], [6.589, 1.735, 8.482], [8.534, 3.008, 5.425], [9.867, 3.431, 6.232], [6.128, 2.043, 11.921], [4.755, 9.788, 12.483], [7.341, 9.453, 5.559], [6.08, 7.388, 23.742], [8.472, 9.137, 21.734], [3.273, 0.387, 23.689], [3.497, 2.338, 19.333], [5.751, 2.138, 21.931], [9.889, 0.384, 22.22], [6.08, 0.388, 23.742], [3.223, 9.139, 21.732], [10.492, 2.598, 17.693], [8.461, 2.174, 17.908], [7.227, 3.558, 19.893], [2.836, 9.032, 19.652], [8.024, 5.297, 19.638], [7.224, 9.137, 23.319], [1.398, 7.96, 12.849], [7.762, 1.664, 19.724], [4.638, 7.388, 22.215], [2.529, 8.733, 10.448], [9.685, 9.062, 19.348], [6.67, 10.47, 19.423], [2.412, 4.378, 19.057], [5.751, 5.637, 21.93], [3.222, 2.139, 21.733], [0.831, 0.384, 23.745], [3.222, 5.641, 21.733], [5.493, 1.997, 14.812], [8.521, 3.889, 23.694], [4.132, 5.672, 19.33], [1.976, 5.635, 23.32], [6.08, 3.889, 23.744], [0.501, 9.136, 21.932], [8.285, 2.5, 14.784], [7.225, 5.637, 23.32], [1.976, 2.135, 23.32], [4.582, 3.88, 20.16], [7.225, 2.137, 23.32], [0.83, 3.886, 23.748], [3.271, 3.888, 23.688], [3.916, 0.321, 19.905], [9.959, 4.23, 19.839], [8.472, 2.139, 21.736], [7.988, 9.134, 15.944], [3.449, 9.068, 17.772], [3.272, 7.388, 23.691], [9.888, 7.385, 22.22], [4.639, 3.889, 22.216], [1.81, 1.822, 18.318], [0.578, 6.343, 17.658], [2.497, 7.002, 19.253], [0.903, 5.678, 19.472], [0.5, 5.636, 21.933], [6.237, 8.416, 17.511], [1.47, 6.252, 15.099], [8.109, 7.618, 19.643], [0.5, 2.136, 21.935], [6.958, 2.463, 16.207], [10.442, 7.34, 20.2], [9.462, 0.475, 20.059], [0.832, 7.385, 23.745], [1.977, 9.134, 23.319], [9.888, 3.885, 22.221], [6.396, 4.331, 16.271], [8.521, 7.388, 23.695], [8.521, 0.386, 23.693], [4.641, 7.665, 20.136], [6.408, 8.453, 19.46], [4.64, 0.389, 22.217], [6.482, 6.126, 16.968], [5.75, 9.138, 21.929], [10.436, 3.878, 16.25], [8.472, 5.64, 21.735], [1.101, 9.538, 18.85], [2.19, 1.834, 12.298], [7.694, 7.111, 15.693], [8.654, 10.262, 14.503], [2.514, 7.067, 16.883], [9.778, 6.019, 16.027], [7.157, 1.046, 13.404], [6.191, 6.023, 19.048], [9.895, 9.613, 12.988], [6.845, 0.311, 16.374], [4.974, 2.085, 18.044], [8.378, 5.532, 17.704], [0.751, 0.746, 13.331], [3.651, 0.555, 15.958], [9.201, 9.163, 17.481], [10.48, 2.375, 14.496], [2.041, 8.698, 15.475], [5.099, 0.029, 17.495], [4.313, 6.03, 17.336], [1.784, 10.415, 16.79], [0.177, 1.218, 16.334]]}, "structure_after_r2SCAN": {"cell_angstrom": [10.5, 10.5, 29.0], "elements": "Si Si O O Si O Si O O O O O Si O O O Si O O O O Si O O Si O O O O O Si O O O O O O Si O O Si O O O Si O O O O O O Si O Si O O O Si O Si Si O Si Si Si Si Si O Si O Si O O O O Hf O Hf O O Hf O O Hf Hf Hf O Hf Hf O Hf O O O O O O O O Hf Hf O O O Hf Hf O Hf O O O O O Hf O O Hf Hf O O O Hf O O O O O Hf O O O Hf Hf O O O O Hf Hf Hf O O O O Lu O O Lu Lu Lu O Lu O O O O O O Lu O Lu O Lu O", "tags": "11101100101010010100111100111001100011101110011100100000011110100000011022212222111112112111122221212221221222112112221111211121112221221121212111111111111111111111", "positions_angstrom": [[9.068, 6.784, 11.52], [10.302, 3.895, 11.609], [9.541, 7.446, 10.054], [8.092, 8.083, 7.72], [0.205, 2.693, 8.997], [4.248, 0.428, 13.068], [3.524, 4.917, 7.745], [3.116, 3.634, 6.801], [2.786, 0.858, 10.486], [4.098, 6.416, 5.253], [0.868, 3.339, 12.684], [0.769, 2.7, 5.824], [4.408, 1.298, 14.499], [2.774, 8.664, 6.223], [2.64, 6.227, 7.386], [7.808, 1.513, 9.486], [5.498, 5.743, 5.885], [0.363, 3.898, 10.073], [1.29, 6.825, 5.297], [4.812, 10.078, 5.817], [4.964, 9.904, 10.696], [4.129, 5.188, 10.542], [9.054, 2.812, 11.605], [10.624, 7.803, 14.929], [6.309, 0.128, 6.011], [5.06, 5.32, 7.392], [4.225, 8.294, 12.577], [3.19, 6.197, 11.388], [3.293, 4.613, 9.293], [6.863, 2.955, 7.455], [2.055, 2.389, 6.78], [5.334, 2.118, 9.443], [3.234, 2.352, 14.297], [10.346, 6.828, 7.638], [1.585, 2.335, 8.338], [8.13, 5.674, 8.733], [8.768, 0.214, 11.583], [5.808, 2.873, 10.839], [4.513, 3.806, 11.371], [6.619, 6.899, 5.829], [8.894, 1.485, 10.636], [10.294, 1.368, 9.829], [7.55, 6.316, 11.242], [3.594, 10.123, 8.252], [2.75, 7.057, 5.992], [6.932, 3.927, 10.306], [5.436, 5.961, 9.961], [6.459, 9.56, 13.078], [6.418, 1.572, 5.252], [9.166, 7.465, 5.398], [9.233, 7.866, 12.634], [3.431, 10.082, 6.646], [10.021, 4.987, 5.887], [7.791, 7.989, 6.112], [2.642, 0.963, 6.282], [6.151, 4.342, 5.278], [6.517, 0.387, 7.596], [2.985, 7.775, 11.7], [9.882, 5.417, 11.939], [3.521, 10.09, 9.895], [1.613, 7.612, 14.35], [9.66, 3.036, 7.807], [7.012, 5.487, 9.97], [9.029, 7.041, 8.559], [10.364, 6.546, 6.028], [6.956, 3.012, 5.821], [6.589, 1.735, 8.482], [8.534, 3.008, 5.425], [9.867, 3.431, 6.232], [6.358, 1.919, 11.952], [5.078, 9.675, 12.323], [7.341, 9.453, 5.559], [6.94, 7.072, 23.442], [9.333, 8.821, 21.435], [4.133, 0.072, 23.389], [4.28, 2.01, 19.015], [6.612, 1.822, 21.631], [10.75, 0.068, 21.92], [6.94, 0.072, 23.442], [4.083, 8.823, 21.432], [11.153, 2.356, 17.513], [9.097, 1.938, 17.672], [8.01, 3.301, 19.736], [3.57, 8.71, 19.373], [8.734, 5.05, 19.368], [8.084, 8.821, 23.019], [1.669, 7.957, 12.723], [8.519, 1.398, 19.485], [5.498, 7.072, 21.915], [2.697, 8.692, 10.396], [10.334, 8.767, 19.071], [7.417, 10.23, 19.199], [3.172, 4.071, 18.784], [6.612, 5.321, 21.63], [4.082, 1.823, 21.433], [1.691, 0.069, 23.445], [4.082, 5.325, 21.433], [5.944, 1.793, 14.726], [9.381, 3.573, 23.394], [4.851, 5.364, 19.056], [2.836, 5.319, 23.02], [6.94, 3.573, 23.444], [1.361, 8.82, 21.632], [8.656, 2.284, 14.657], [8.085, 5.321, 23.02], [2.836, 1.82, 23.02], [5.35, 3.544, 19.857], [8.085, 1.821, 23.02], [1.69, 3.57, 23.448], [4.131, 3.572, 23.388], [4.663, 0.007, 19.587], [10.751, 3.852, 19.494], [9.332, 1.823, 21.436], [8.857, 8.868, 15.472], [4.113, 8.739, 17.491], [4.132, 7.072, 23.391], [10.748, 7.07, 21.92], [5.499, 3.573, 21.916], [2.531, 1.548, 18.092], [1.297, 5.982, 17.355], [3.203, 6.694, 19.024], [1.64, 5.36, 19.163], [1.36, 5.32, 21.633], [6.819, 8.12, 17.321], [2.007, 6.102, 14.777], [8.756, 7.339, 19.414], [1.36, 1.82, 21.635], [7.394, 2.248, 16.139], [11.102, 6.987, 19.884], [10.243, 0.2, 19.767], [1.692, 7.07, 23.445], [2.837, 8.818, 23.019], [10.748, 3.569, 21.921], [6.978, 4.128, 16.082], [9.382, 7.072, 23.395], [9.382, 0.07, 23.393], [5.376, 7.356, 19.858], [7.098, 8.243, 19.22], [5.5, 0.073, 21.917], [7.137, 5.934, 16.73], [6.611, 8.823, 21.629], [11.022, 3.538, 16.018], [9.332, 5.324, 21.435], [1.787, 9.176, 18.636], [2.625, 1.99, 12.22], [8.303, 6.87, 15.417], [9.504, 10.222, 14.127], [3.176, 6.783, 16.574], [10.402, 5.65, 15.751], [7.547, 0.822, 13.351], [6.895, 5.673, 18.8], [10.428, 9.589, 12.31], [7.512, -0.058, 15.879], [5.804, 1.728, 17.717], [9.068, 5.295, 17.441], [1.23, 0.619, 12.958], [4.18, 0.301, 15.774], [9.742, 8.953, 17.265], [10.718, 1.848, 14.368], [2.581, 8.508, 15.295], [5.797, -0.372, 17.058], [4.991, 5.809, 17.08], [2.374, 10.161, 16.68], [0.744, 0.886, 16.229]]}, "run_times": ["melt and quench of 2 cells with the learned potential PET-MAD, 64 runs (164 atoms): 2,737 to 4,659 s each on 4 vCPUs (AMD EPYC, Intel Xeon).", "r²SCAN relaxation, 128 runs (164 atoms): 130 to 1,307 s each on 16 vCPUs (AMD EPYC, Intel Xeon).", "HSE06 single point, 4 runs (164 atoms): 473 to 563 s each on 16 vCPUs (AMD EPYC)."]}